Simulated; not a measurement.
{"formula": "MgTiIrAl", "space_group": "F-43m", "property": "point defect", "of": {"defect": "Si on Al's site"}, "method": {"name": "HSE06 supercell at one k-point, with the atoms held where r²SCAN left them after a search in PBEsol, and corrected for its size", "program": "VASP 6.6.1, with our DFT code for the band gap and the permittivities, and pydefect 0.10.1 for the correction"}, "notes": ["Charges from +1 to −1 were calculated, in a supercell of 52 atoms whose images lie 9.8 Å apart. There, at one mean-value k-point, away from Γ, VASP relaxed ten defect structures with PBEsol, and then, with r²SCAN, the best at each charge that the defect held. A relaxation stops, often at its first step in the second functional, once it is predicted to gain under 4 meV more in the first or 8 meV in the second, and that gain is counted. One that runs out of steps may have up to 50 meV left. The size correction (after Kumagai and Oba) uses a static permittivity of 36.", "Only the nearest neighbours are listed, so longer bonds may be left out.", "The remaining notes are on the crystal's structure and ground state.", "In an intermetallic compound, boride, carbide or silicide of a transition metal, the gap in r²SCAN can be too wide as well as too narrow."], "caution": "Some of these results are doubtful; see the notes after them.", "structure": {"cell": {"a": 6.215}, "sites": [["Mg", "4a", 0, 0, 0], ["Ti", "4c", 0.25, 0.25, 0.25], ["Ir", "4b", 0.5, 0.5, 0.5], ["Al", "4d", 0.75, 0.75, 0.75]], "relaxed_in": "r²SCAN", "starting_structure": "a calculated one from the Open Quantum Materials Database"}, "values": {"host_band_gap_eV": 1.62, "stable_charges": [1, 0], "transition_levels": [{"charges": "+1/0", "above_valence_band_eV": null, "below_conduction_band_eV": null}]}, "ground_state": {"method": "r²SCAN", "program": "our DFT code", "energy_above_hull_meV_per_atom": 7, "magnetic_order": "none"}, "notes_on_the_results": {"notes": ["VASP then ran HSE06 on two of the defect's structures and on the perfect cell, with the atoms held. Those are the states that were stable in r²SCAN or might become so, and the hybrid hasn't tested any other charge. The valence-band top is the perfect cell's highest level, moved by r²SCAN's step from its k-point to the true top, and the gap of 1.6 eV is HSE06's by our DFT code. These values leave out spin–orbit coupling, which narrows the ground state's gap by 0.07 eV.", "A carrier is widely spread in the hybrid. In so small a cell its exchange with itself and the size correction then make its level too deep, so that isn't settled.", "As the Fermi level rises through the gap, the defect's charge goes from +1 to 0. (+1/0) isn't settled, and came out 1.48 eV above the valence-band top and 0.14 eV below the conduction-band bottom. No negative state was found to be stable in the gap.", "Counting from the valence-band top, the study from r²SCAN's energies, in the same gap, has (+1/0) shallow, under 0.01 eV from the conduction-band bottom by a hydrogen-like model.", "At a charge of +1, it has 4 Ir at 2.64 Å, 4 Mg at 2.68 Å and 6 Ti at 3.11 Å, where Al had 4 Mg at 2.69 Å, 4 Ir at 2.69 Å and 6 Ti at 3.11 Å. At a charge of 0, with one unpaired electron and 49% of the atoms' spin on one Ti, it has 4 Ir at 2.62 to 2.65 Å, 4 Mg at 2.68 Å and 6 Ti at 3.11 Å, where Al had 4 Mg at 2.69 Å, 4 Ir at 2.69 Å and 6 Ti at 3.11 Å.", "At a charge of 0, HSE06 leaves a force of 0.8 eV/Å, net of any in the perfect cell, on an atom, so that state might gain up to some tenths of an eV by relaxing. At a charge of 0 a carrier has a wide orbital, which in so small a cell gains up to 0.17 eV too much by exchange with itself, so it may be bound that much less.", "At a charge of −1 the extra electrons spread widely from each of the search's usual starting structures that settled in PBEsol, whose conduction band lies too low. So four distorted starting structures were relaxed again at a k-point where that band lies 0.14 eV higher. None gave a settled structure with those electrons localised in the gap. A DX centre isn't ruled out."], "on_the_method": {"known_error": "Twenty donors' levels were 0.13 eV from measured ones on average, but the eight deeper than 0.1 eV were 0.3 off and the worst 1.2."}}, "run_times": {"this_property": ["Our DFT code, r²SCAN single point (4 atoms, 6×6×6 k-mesh): 4 s on 4 vCPUs (Intel Xeon).", "Our DFT code, HSE06 single point with band energies (4 atoms, 6×6×6 k-mesh, bands at 2 k-points): 13 s on 16 vCPUs (Intel Xeon).", "Our DFT code, r²SCAN single point with band energies (4 atoms, 7×7×7 k-mesh, bands at 4 k-points): 5 s on 4 vCPUs (Intel Xeon).", "Our DFT code, r²SCAN DFPT Γ-point phonons, permittivity and Born charges with their ground state (4 atoms, 7×7×7 k-mesh, further k-points of its own for the field's response): 17 s on 4 vCPUs (Intel Xeon).", "pydefect, finite-size charge corrections, 10 runs: 2 to 3 s each on 4 vCPUs, summing to 21 s.", "Its runs, timed or not, include those on the perfect crystal, and the semilocal search for the defect's structures."]}}